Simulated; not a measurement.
{"formula": "RbEuPO4", "space_group": "Pnma", "property": "orbital make-up of the electronic states", "method": {"name": "r²SCAN, with Löwdin's projections of the states", "program": "our DFT code", "known_error": "In our tests on 61 crystals, our DFT code and VASP agreed within 0.05 eV on a centre and 1 point on a share nine times in ten, but another choice of orbitals often changes a share by 10 to 60% of itself, and typically moves a centre by 0.1 eV, or by 0.3 for an early metal's d and 0.7 for a metal's p."}, "notes": ["Our DFT code projects the states on free atoms' orbitals, made orthogonal by Löwdin's method, and our own script averages over energy, so counts and shares are approximate.", "A shell's centre is the mean energy of the middle 80% of its filled states, over all its element's atoms, and its marks are the means around their 10% and 90% points. Its count includes its share of the bonds, so a formally empty shell has one too.", "What a shell has below the lowest energy that is counted, as in the 2s bands of N, O and F, is left out, so its count can be short.", "Energies are from the valence-band top, and states are counted down to −12 eV, or −17 for Rb 4p. A shell may have gaps between its marks, so its centre is a mean and needn't be a level. Weight in a distant band can pull a mark far out, and the centre too.", "The shares of the highest filled and the lowest empty state are means over any states that are degenerate with them. Those within 0.3 eV can differ, since a flatter band nearby can outweigh that state.", "The d shell of Eu is wide enough to take in part of the neighbours' states, so its weight in the filled states can be too high.", "These states are calculated without spin–orbit coupling, which would split Eu 4f and Rb 4p.", "The remaining notes are on the crystal's structure and ground state.", "r²SCAN can make the volume of a compound of divalent Eu 5% too small.", "r²SCAN puts europium's filled 4f states too high, so the real gap may be much wider than r²SCAN's.", "r²SCAN can choose the wrong magnetic order, or give one to a crystal that really has none."], "caution": "Some of these results are doubtful; see the notes after them.", "values": {"filled_shells": {"Rb 4p": {"electrons_per_atom": 5.9, "centre_eV": -12.87, "lower_mark_eV": -13.0, "upper_mark_eV": -11.8}, "Eu 5d": {"electrons_per_atom": 0.7, "centre_eV": -6.88, "lower_mark_eV": -9.5, "upper_mark_eV": -4.6}, "Eu 4f": {"electrons_per_atom": 7.0, "centre_eV": -0.09, "lower_mark_eV": -0.1, "upper_mark_eV": 0.0}, "P 3p": {"electrons_per_atom": 1.0, "centre_eV": -8.84, "lower_mark_eV": -9.2, "upper_mark_eV": -7.7}, "O 2p": {"electrons_per_atom": 4.9, "centre_eV": -6.5, "lower_mark_eV": -9.4, "upper_mark_eV": -4.7}}, "shares_within_0.3_eV_of_the_valence_band_top_percent": {"Eu 4f": 99}, "shares_within_0.3_eV_of_the_conduction_band_bottom_percent": {"Eu 5d": 22, "O 2p": 2, "P 3p": 1, "Eu 4f": 1, "the rest": 74}, "shares_of_the_highest_filled_state_percent": {"Eu 4f": 98, "O 2p": 1, "Eu 5d": 1}, "shares_of_the_lowest_empty_state_percent": {"Eu 5d": 18, "P 3p": 1, "Eu 4f": 1, "the rest": 80}, "other_spins_edge_below_the_valence_band_top_eV": 4.4, "other_spins_edge_above_the_conduction_band_bottom_eV": 0.39, "top_and_bottom_have_opposite_spins": false}, "structure": {"cell": {"a": 7.511, "b": 5.595, "c": 9.776}, "sites": [["Rb", "4c", 0.1483, 0.25, 0.0852], ["Eu", "4c", 0.0019, 0.25, 0.693], ["P", "4c", 0.2217, 0.25, 0.4151], ["O", "4c", 0.0168, 0.25, 0.4235], ["O", "4c", 0.2981, 0.25, 0.5628], ["O", "8d", 0.2161, 0.5226, 0.8383]], "relaxed_in": "r²SCAN", "starting_structure": "a calculated one from the Materials Project"}, "ground_state": {"method": "r²SCAN", "program": "our DFT code", "energy_above_hull_meV_per_atom": 0, "magnetic_order": "ferromagnetic", "kind_of_order_is_decided_in_this_method": false}, "notes_on_the_results": {"notes": ["The highest energy at which Rb 4p holds most of the states is −12.61 eV, and the next band begins 1.05 eV above that.", "The rest of the states lies in shells that aren't named, such as most elements' outer s, or in no orbital, as between the atoms. At the conduction-band bottom it is so large that the named shells are a poor description. Most metals' empty p shells aren't projected on, so their neighbours' counts and shares take in part of that weight.", "The remaining notes are on the crystal's structure and ground state.", "The magnetic order is undecided, since the lowest states are too close to rank with confidence.", "The gap depends on the order: in r²SCAN and on the same k-points, another state, with opposed spins and no net moment, has a gap that is 0.18 eV wider."]}, "run_times": {"this_property": ["Our DFT code, r²SCAN single point with density of states (28 atoms, 60 k-points, 480-point k-mesh for the density of states, spin-polarised): 2.5 min on 16 vCPUs (AMD EPYC)."]}}